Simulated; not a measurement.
{"formula": "Nb5Ga2Ge", "space_group": "I4/mcm", "property": "plasma frequency and Fermi velocity", "method": {"name": "r²SCAN", "program": "The DFT code and BoltzTraP2 26.3.1", "known_error": "In our tests on 28 metals, its plasma frequencies missed the measured ones by 13% in the median and were mostly too high, most of all in the magnets Fe and FeSn, at 1.7 and 2.6 times the measured."}, "notes": ["BoltzTraP2 interpolated the bands from 210 irreducible k-points. The sums over the Fermi surface are at 300 K, without spin–orbit coupling. The plasma frequency is Drude's, unscreened. All electrons are taken to have one mean free path λ, which isn't calculated. Correlations that make electrons heavier are left out."], "structure": {"cell": {"a": 6.727, "c": 11.909}, "sites": [["Nb", "4c", 0, 0, 0], ["Nb", "16l", 0.1647, 0.6647, 0.1538], ["Ga", "8h", 0.3682, 0.8682, 0], ["Ge", "4a", 0, 0, 0.25]], "relaxed_in": "r²SCAN", "starting_structure": "a calculated one from the Alexandria database"}, "values": {"plasma_frequency_eV": 3.16, "rms_fermi_velocity_1e5_m_per_s": 3.94, "resistivity_times_mean_free_path_1e-16_ohm_m2": 20.1, "lowest_plasma_frequency_eV": 2.82, "highest_plasma_frequency_eV": 3.32, "resistivity_times_mean_free_path_along_best_axis_1e-16_ohm_m2": 17.7, "resistivity_times_mean_free_path_along_worst_axis_1e-16_ohm_m2": 27.7}, "ground_state": {"method": "r²SCAN", "program": "dft", "energy_above_hull_meV_per_atom": 0, "magnetic_order": "none"}, "notes_on_the_results": {"notes": ["The plasma frequency is 3.32 eV in the ab plane and 2.82 along c, with a root mean square of 3.16. On their own k-mesh, these sums have 0.42 states per eV and atom at the Fermi level.", "The resistivity times λ is 17.7 × 10⁻¹⁶ Ω m² in the ab plane and 27.7 along c, with a harmonic mean of 20.1."]}, "run_times": {"this_property": ["r²SCAN single point with band energies, 5 runs (16 atoms, 200 k-points): from 10 s (bands at 38 k-points) to 60 s (bands at 320 k-points) on 16 vCPUs (Intel Xeon), summing to 2.5 min.", "BoltzTraP2, band interpolation and Boltzmann transport, 3 runs (16 atoms): from 4 s (9 bands, 38 irreducible k-points) to 4 s (10 bands, 210 irreducible k-points) on 4 vCPUs (Intel Xeon), summing to 12 s.", "Together these used 41 vCPU-minutes."]}}